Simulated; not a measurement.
{"formula": "CuNb13O33", "space_group": "C2/m", "property": "relaxed structure and formation energy", "method": {"name": "r²SCAN", "program": "dft", "known_error": "On oxides and halides in our tests, it missed measured formation enthalpies by 0.07 eV per atom and volumes by 1% on average. Its competing phases and elements may have used one too. Put on one zero, their energies agreed within 0.13 meV per atom in nine of ten, but about one magnetic run in fifty ended in another state."}, "notes": ["A learned potential took the relaxation's first steps, and DFT finished it. No distortion of lower symmetry was looked for, except any that an order of spins or orbitals brings, so the crystal may be unstable against one.", "The hull is built from a list of measured and predicted phases of these elements, in the same method. Most of those were relaxed by a learned potential and then loosely by DFT, which in a few left the potential's cell as it was.", "In our tests the cohesive energies of 22 transition metals missed by 0.4 eV per atom on average, and a compound carries its elements' errors in proportion.", "A label such as Nb1 counts that element's sites, in the structure's order.", "The formation energy is relative to fcc Cu, bcc Nb and O₂ molecules.", "Our list of phases has no other structure of this formula, so none was compared.", "r²SCAN binds monovalent Cu in oxides too weakly against divalent Cu and the metal, by about 0.1 eV for each Cu atom in our test against measurement. So it makes Cu₂O unstable against CuO and Cu, though the real one is stable.", "r²SCAN puts Cu's and Ag's filled d levels too high, so such a compound's gap is typically 0.8 to 1.5 eV too narrow, and can close."], "structure": {"cell": {"a": 22.619, "b": 3.811, "c": 15.502, "beta": 91.55}, "sites": [["Cu", "2a", 0, 0, 0], ["Nb", "2c", 0, 0, 0.5], ["Nb", "4i", 0.0694, 0, 0.7285], ["Nb", "4i", 0.088, 0, 0.1805], ["Nb", "4i", 0.1389, 0, 0.9665], ["Nb", "4i", 0.156, 0, 0.4082], ["Nb", "4i", 0.2242, 0, 0.6384], ["Nb", "4i", 0.2927, 0, 0.8726], ["O", "2d", 0, 0.5, 0.5], ["O", "4i", 0.0125, 0, 0.2116], ["O", "4i", 0.0345, 0, 0.6198], ["O", "4i", 0.0731, 0, 0.0486], ["O", "4i", 0.0825, 0, 0.4531], ["O", "4i", 0.102, 0, 0.8649], ["O", "4i", 0.129, 0, 0.2896], ["O", "4i", 0.1526, 0, 0.6931], ["O", "4i", 0.1821, 0, 0.113], ["O", "4i", 0.1959, 0, 0.5267], ["O", "4i", 0.2235, 0, 0.9307], ["O", "4i", 0.2512, 0, 0.3624], ["O", "4i", 0.2664, 0, 0.7637], ["O", "4i", 0.3201, 0, 0.5989], ["O", "4i", 0.3456, 0, 0.0028], ["O", "4i", 0.3884, 0, 0.8336], ["O", "4i", 0.4294, 0, 0.2536]], "relaxed_in": "r²SCAN", "before_relaxation": {"source": "a measured one from the Crystallography Open Database", "space_group": "C2/m", "cell": {"a": 22.485, "b": 3.818, "c": 15.378, "beta": 91.25}, "sites": [["Cu", "2a", 0, 0, 0], ["Nb", "2c", 0, 0, 0.5], ["Nb", "4i", 0.0699, 0, 0.7285], ["Nb", "4i", 0.0875, 0, 0.1789], ["Nb", "4i", 0.1396, 0, 0.9665], ["Nb", "4i", 0.1559, 0, 0.4064], ["Nb", "4i", 0.2247, 0, 0.6376], ["Nb", "4i", 0.2937, 0, 0.8727], ["O", "2d", 0, 0.5, 0.5], ["O", "4i", 0.0123, 0, 0.2106], ["O", "4i", 0.0347, 0, 0.6195], ["O", "4i", 0.0735, 0, 0.048], ["O", "4i", 0.0832, 0, 0.4534], ["O", "4i", 0.1023, 0, 0.8667], ["O", "4i", 0.1294, 0, 0.2893], ["O", "4i", 0.1526, 0, 0.6939], ["O", "4i", 0.1815, 0, 0.112], ["O", "4i", 0.1966, 0, 0.5276], ["O", "4i", 0.2243, 0, 0.9309], ["O", "4i", 0.2506, 0, 0.3617], ["O", "4i", 0.2665, 0, 0.7644], ["O", "4i", 0.3199, 0, 0.5982], ["O", "4i", 0.3452, 0, 0.0035], ["O", "4i", 0.3892, 0, 0.8342], ["O", "4i", 0.4291, 0, 0.2524]]}}, "values": {"formation_energy_eV_per_atom": -2.81, "energy_above_hull_meV_per_atom": 3, "cohesive_energy_eV_per_atom": 6.67, "band_gap_eV": 1.04, "gap_is_direct": false, "least_direct_gap_eV": 1.42, "density_g_per_cm3": 4.47, "volume_Å3_per_atom": 14.21, "magnetic_order": "none", "dimensions_of_bonding": 3, "is_polar": false, "nearest_neighbours_Å": {"Nb–O": 1.76, "Cu–O": 1.8}, "neighbours": {"Cu": "2 O at 1.80 Å (180° apart)", "Nb1 and Nb2": "6 O at 1.84 to 2.22 Å [NbO₆ octahedron, uneven bonds, angles 82 to 98°]", "Nb3 and Nb5": "6 O (5 at 1.79 to 2.06 and 1 at 2.28 to 2.40 Å) [NbO₆ octahedron, uneven bonds, angles 72 to 107°]", "Nb4": "6 O (1 at 1.76, 4 at 1.99 to 2.01 and 1 at 2.45 Å) [NbO₆ octahedron, uneven bonds, angles 72 to 107°]", "Nb6": "6 O at 1.83 to 2.27 Å [NbO₆ octahedron, uneven bonds, angles 74 to 105°]", "Nb7": "6 O (4 at 1.78 to 2.00 and 2 at 2.26 to 2.32 Å) [NbO₆ octahedron, uneven bonds, angles 76 to 101°]", "O1, O3, O5, O7, O8, O10, O11 and O17": "2 Nb at 1.82 to 2.02 Å (163 to 180° apart)", "O2, O6 and O13": "2 Nb (1 at 1.76 to 1.79 and 1 at 2.10 to 2.22 Å) (169 to 173° apart)", "O4": "1 Cu at 1.80 Å and 2 Nb at 1.99 and 2.06 Å", "O9": "4 Nb (2 at 2.00, 1 at 2.40 and 1 at 2.45 Å, the nearest two 145° apart)", "O12, O14, O15 and O16": "3 Nb (2 at 1.98 to 1.99 and 1 at 2.26 to 2.32 Å, the nearest two 146 to 148° apart)"}, "shortest_distances_of_other_pairs_Å": {"Cu–Nb": 3.2, "Nb–Nb": 3.41, "Cu–Cu": 3.81}, "lowest_mixture_of_other_formulas": [{"formula": "Nb2O5", "space_group": "C2/c", "share_of_atoms": 0.968, "formation_energy_eV_per_atom": -2.889, "structure_is_from": "the Materials Project"}, {"formula": "CuO", "space_group": "C2/c", "share_of_atoms": 0.021, "formation_energy_eV_per_atom": -0.771, "structure_is_from": "the Materials Project"}, {"formula": "Cu", "share_of_atoms": 0.011}], "energy_above_that_mixture_meV_per_atom": 3}, "measured": ["The calculation began from the structure of COD 4030195 (European Journal of Solid State and Inorganic Chemistry 25, 637, 1988).", "Measured: volume 14.04 Å³/atom (294 K, diffraction)."], "notes_on_the_results": {"notes": ["Through its 6 O, each Nb shares edges with 0 to 4 Nb, and corners with 4 to 6 Nb (Nb–O–Nb 145 to 180°). That count leaves out Cu.", "The relaxed crystal is itself among the listed phases, and the Materials Project or the COD lists a sample in its space group.", "No lower state came from starting with parallel or opposed spins.", "The band gap is indirect, from the zone-boundary point k = (0.5, 0.5, −0.5) to Γ. The least direct gap lies at a point near k = (0.98, 0.48, −0.5). Here k is in the reciprocal axes of the conventional cell."]}, "run_times": {"relaxation_and_ground_state": ["The learned potential PET-MAD, first guess at the structure, which DFT may not use (47 atoms): 16 s on 4 vCPUs (AMD EPYC).", "r²SCAN single point, 5 runs: from 8 s (47 atoms, 24 k-points, light settings) to 36 s (94 atoms, 12 k-points, spin-polarised, light settings) on 16 vCPUs (AMD EPYC), summing to 98 s.", "r²SCAN single point (47 atoms, 10 k-points, light settings): 16 s on 4 vCPUs (AMD EPYC).", "r²SCAN relaxation (47 atoms, 20 k-points, 6 steps): 16 s on 16 vCPUs (AMD EPYC).", "r²SCAN single point with band energies, 3 runs (47 atoms, 20 k-points): from 23 s (bands at 30 k-points) to 32 s (bands at 75 k-points) on 16 vCPUs (AMD EPYC), summing to 86 s.", "Together these used 55 vCPU-minutes."]}}